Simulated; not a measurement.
{"formula": "La2MnAlO6", "space_group": "P4/mmm", "property": "altermagnetism and spin splitting", "method": {"name": "r²SCAN+U (U = 1.7 eV on Mn)", "program": "dft", "known_error": "Its classing of a given order agreed with a second analysis for all 137 antiferromagnets in our tests, so it is as sure as the calculated order and structure."}, "notes": ["These values belong to the calculated collinear order, which may well not be the real one, and another order would have others.", "The remaining notes are on the crystal's structure and ground state.", "r²SCAN+U can choose the wrong magnetic order, or give one to a crystal that really has none."], "caution": "The crystal's structure or ground state is in some doubt; see the notes after the results.", "values": {"is_altermagnet": false, "largest_spin_moment_within_a_sphere_μB": 3.38}, "structure": {"cell": {"a": 3.844, "c": 7.72}, "sites": [["La", "2g", 0, 0, 0.2537], ["Mn", "1c", 0.5, 0.5, 0], ["Al", "1d", 0.5, 0.5, 0.5], ["O", "2e", 0, 0.5, 0.5], ["O", "2f", 0, 0.5, 0], ["O", "2h", 0.5, 0.5, 0.2598]], "relaxed_in": "r²SCAN+U (U = 1.7 eV on Mn)", "starting_structure": "a calculated one from the Alexandria database"}, "ground_state": {"method": "r²SCAN+U", "program": "dft", "energy_above_hull_meV_per_atom": 46, "magnetic_order": "antiferromagnetic", "kind_of_order_is_decided_in_this_method": false}, "notes_on_the_results": {"notes": ["In the calculated order, spins are parallel out to 7.69 Å, and opposed in all of the Mn–Mn pairs at 7.72 Å and in none at 8.60 Å. The real crystal's pattern can be another.", "It isn't an altermagnet, since a translation takes one spin's atoms to the other's, which makes the two spins' bands the same at every k-point. None of the orders that were searched is one.", "The remaining notes are on the crystal's structure and ground state.", "The magnetic order is undecided, since the lowest states are too close to rank with confidence.", "The Mn ions lie on a symmetry axis and, by a rough count from the net moment, may have their d level partly filled, and no run started from a Jahn–Teller distortion that alternates from ion to ion. So r²SCAN+U could have missed a gap that needs such a distortion, or an order of the orbitals or charges.", "The crystal comes out as a metal with its U, which suits insulators: a U favours moments, and an order of charges or orbitals that would open a gap can be missed."]}}